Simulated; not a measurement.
{"series": "Core levels after a step on several surfaces: first Ga(NMe₂)₃ monomer binds at X–H and loses NMe₂ as HNMe₂; and in this step H₂O replaces the grafted group's NMe₂ with OH, releasing HNMe₂", "what_changes": "the surface", "about": "These values are gathered from the members' own records, and the series may have further members that aren't given here. A pair of members is compared in the methods that have both. The methods disagree on it if two put it in opposite orders, each by more than any stated margin, and it's otherwise too close to tell if one is within that margin. Signs are counted likewise. A percentage is null where the mean size is within the margin. Agreement between methods doesn't show that they're right.", "quantities": [{"quantity": "Ga 2p3/2 binding energy from the clean face's vacuum level, in eV", "methods_and_checks": ["Plane-wave PAW DFT in VASP 6.6.1, as the difference of total energies with and without a core hole, corrected on a surface for the hole's periodic images. Each functional takes the same structure, which r²SCAN+rVV10 in our DFT code relaxed, mostly from a learned potential's proposal. Each element's binding energies are tied to one measured line, so the functionals' agreement on their size shows little, and it's their changes between members that test them. The runs have a frozen core, and on our test molecules r²SCAN's 2p shifts of Al, Si, P and S were on average 6 to 7% larger than all-electron PySCF's, by up to 0.6 eV, and some metals' were off by as large a share or more. A small shift whose initial- and final-state parts nearly cancel can be off by a larger one. A member with unlike atoms of an element gives the sort that its note names. Unless the quantity names an element, that atom can be of another element from one member to the next, as the one that binds comes first. Outside metals each face has its own zero, its vacuum level, so a change of binding energy between faces includes that of their potentials, and spectra wouldn't show it as it stands. Members can differ in their site and coverage, and their own records have the known errors."], "members": [{"member": "amorphous InGaZnO₄ with 6.9 OH per nm²", "note": "2p3/2 of Ga in C2H7GaNO, bonded to O and N, and to 2 O of the surface; its sort is unchecked against measurements", "r²SCAN": 1122.42, "HSE06": 1122.57, "PBEsol": 1122.2}, {"member": "hydroxylated wurtzite ZnO(0001), with 5.6 bridging OH per nm²", "note": "2p3/2 of Ga in C2H7GaNO, bonded to O and N, and to 2 O of the surface; its own record has a doubt; its sort is unchecked against measurements", "r²SCAN": 1119.87, "HSE06": 1119.91, "PBEsol": 1119.77}], "agreement": {"margin": 0.1, "all methods": {"on_each_member's_sign": {"agree": 2, "disagree": 0}, "on_each_pair's_order": {"agree": 1, "disagree": 0}}, "HSE06 against r²SCAN": {"on_each_member's_sign": {"agree": 2, "disagree": 0}, "on_each_pair's_order": {"agree": 1, "disagree": 0}, "mean_difference": 0.095, "mean_absolute_difference_as_percent_of_the_mean_size": 0.0, "mean_absolute_difference_in_changes_between_members_as_percent_of_their_mean_size": 4.3}, "PBEsol against r²SCAN": {"on_each_member's_sign": {"agree": 2, "disagree": 0}, "on_each_pair's_order": {"agree": 1, "disagree": 0}, "mean_difference": -0.16, "mean_absolute_difference_as_percent_of_the_mean_size": 0.0, "mean_absolute_difference_in_changes_between_members_as_percent_of_their_mean_size": 4.7}}}, {"quantity": "N 1s binding energy from the clean face's vacuum level, in eV", "methods_and_checks": ["Plane-wave PAW DFT in VASP 6.6.1, as the difference of total energies with and without a core hole, corrected on a surface for the hole's periodic images. Each functional takes the same structure, which r²SCAN+rVV10 in our DFT code relaxed, mostly from a learned potential's proposal. Each element's binding energies are tied to one measured line, so the functionals' agreement on their size shows little, and it's their changes between members that test them. The runs have a frozen core, and on our test molecules r²SCAN's 2p shifts of Al, Si, P and S were on average 6 to 7% larger than all-electron PySCF's, by up to 0.6 eV, and some metals' were off by as large a share or more. A small shift whose initial- and final-state parts nearly cancel can be off by a larger one. A member with unlike atoms of an element gives the sort that its note names. Unless the quantity names an element, that atom can be of another element from one member to the next, as the one that binds comes first. Outside metals each face has its own zero, its vacuum level, so a change of binding energy between faces includes that of their potentials, and spectra wouldn't show it as it stands. Members can differ in their site and coverage, and their own records have the known errors."], "members": [{"member": "amorphous InGaZnO₄ with 6.9 OH per nm²", "note": "1s of N in C2H7GaNO, bonded to 2 C and Ga, and to Ga of the surface; its sort is unchecked against measurements", "r²SCAN": 404.02, "HSE06": 404.17, "PBEsol": 404.14}, {"member": "hydroxylated wurtzite ZnO(0001), with 5.6 bridging OH per nm²", "note": "1s of N in C2H7GaNO, bonded to 2 C and Ga, and to Zn of the surface; its own record has a doubt; its sort is unchecked against measurements", "r²SCAN": 401.74, "HSE06": 401.77, "PBEsol": 401.93}], "agreement": {"margin": 0.1, "all methods": {"on_each_member's_sign": {"agree": 2, "disagree": 0}, "on_each_pair's_order": {"agree": 1, "disagree": 0}}, "HSE06 against r²SCAN": {"on_each_member's_sign": {"agree": 2, "disagree": 0}, "on_each_pair's_order": {"agree": 1, "disagree": 0}, "mean_difference": 0.09, "mean_absolute_difference_as_percent_of_the_mean_size": 0.0, "mean_absolute_difference_in_changes_between_members_as_percent_of_their_mean_size": 5.3}, "PBEsol against r²SCAN": {"on_each_member's_sign": {"agree": 2, "disagree": 0}, "on_each_pair's_order": {"agree": 1, "disagree": 0}, "mean_difference": 0.155, "mean_absolute_difference_as_percent_of_the_mean_size": 0.0, "mean_absolute_difference_in_changes_between_members_as_percent_of_their_mean_size": 3.1}}}, {"quantity": "O 1s binding energy from the clean face's vacuum level, in eV", "methods_and_checks": ["Plane-wave PAW DFT in VASP 6.6.1, as the difference of total energies with and without a core hole, corrected on a surface for the hole's periodic images. Each functional takes the same structure, which r²SCAN+rVV10 in our DFT code relaxed, mostly from a learned potential's proposal. Each element's binding energies are tied to one measured line, so the functionals' agreement on their size shows little, and it's their changes between members that test them. The runs have a frozen core, and on our test molecules r²SCAN's 2p shifts of Al, Si, P and S were on average 6 to 7% larger than all-electron PySCF's, by up to 0.6 eV, and some metals' were off by as large a share or more. A small shift whose initial- and final-state parts nearly cancel can be off by a larger one. A member with unlike atoms of an element gives the sort that its note names. Unless the quantity names an element, that atom can be of another element from one member to the next, as the one that binds comes first. Outside metals each face has its own zero, its vacuum level, so a change of binding energy between faces includes that of their potentials, and spectra wouldn't show it as it stands. Members can differ in their site and coverage, and their own records have the known errors."], "members": [{"member": "amorphous InGaZnO₄ with 6.9 OH per nm²", "note": "1s of O in C2H7GaNO, bonded to H and Ga; its sort is unchecked against measurements", "r²SCAN": 536.83, "HSE06": 536.85, "PBEsol": 536.8}, {"member": "hydroxylated wurtzite ZnO(0001), with 5.6 bridging OH per nm²", "note": "1s of O in C2H7GaNO, bonded to H and Ga; its own record has a doubt; its sort is unchecked against measurements", "r²SCAN": 534.37, "HSE06": 534.32, "PBEsol": 534.45}], "agreement": {"margin": 0.1, "all methods": {"on_each_member's_sign": {"agree": 2, "disagree": 0}, "on_each_pair's_order": {"agree": 1, "disagree": 0}}, "HSE06 against r²SCAN": {"on_each_member's_sign": {"agree": 2, "disagree": 0}, "on_each_pair's_order": {"agree": 1, "disagree": 0}, "mean_difference": -0.015, "mean_absolute_difference_as_percent_of_the_mean_size": 0.0, "mean_absolute_difference_in_changes_between_members_as_percent_of_their_mean_size": 2.8}, "PBEsol against r²SCAN": {"on_each_member's_sign": {"agree": 2, "disagree": 0}, "on_each_pair's_order": {"agree": 1, "disagree": 0}, "mean_difference": 0.025, "mean_absolute_difference_as_percent_of_the_mean_size": 0.0, "mean_absolute_difference_in_changes_between_members_as_percent_of_their_mean_size": 4.5}}}, {"quantity": "C 1s binding energy from the clean face's vacuum level, in eV", "methods_and_checks": ["Plane-wave PAW DFT in VASP 6.6.1, as the difference of total energies with and without a core hole, corrected on a surface for the hole's periodic images. Each functional takes the same structure, which r²SCAN+rVV10 in our DFT code relaxed, mostly from a learned potential's proposal. Each element's binding energies are tied to one measured line, so the functionals' agreement on their size shows little, and it's their changes between members that test them. The runs have a frozen core, and on our test molecules r²SCAN's 2p shifts of Al, Si, P and S were on average 6 to 7% larger than all-electron PySCF's, by up to 0.6 eV, and some metals' were off by as large a share or more. A small shift whose initial- and final-state parts nearly cancel can be off by a larger one. A member with unlike atoms of an element gives the sort that its note names. Unless the quantity names an element, that atom can be of another element from one member to the next, as the one that binds comes first. Outside metals each face has its own zero, its vacuum level, so a change of binding energy between faces includes that of their potentials, and spectra wouldn't show it as it stands. Members can differ in their site and coverage, and their own records have the known errors."], "members": [{"member": "amorphous InGaZnO₄ with 6.9 OH per nm²", "note": "1s of C in C2H7GaNO, bonded to 3 H and N; its sort is unchecked against measurements", "r²SCAN": 290.9, "HSE06": 290.98, "PBEsol": 290.81}, {"member": "hydroxylated wurtzite ZnO(0001), with 5.6 bridging OH per nm²", "note": "1s of C in C2H7GaNO, bonded to 3 H and N; its own record has a doubt; its sort is unchecked against measurements", "r²SCAN": 288.83, "HSE06": 288.87, "PBEsol": 288.77}], "agreement": {"margin": 0.1, "all methods": {"on_each_member's_sign": {"agree": 2, "disagree": 0}, "on_each_pair's_order": {"agree": 1, "disagree": 0}}, "HSE06 against r²SCAN": {"on_each_member's_sign": {"agree": 2, "disagree": 0}, "on_each_pair's_order": {"agree": 1, "disagree": 0}, "mean_difference": 0.06, "mean_absolute_difference_as_percent_of_the_mean_size": 0.0, "mean_absolute_difference_in_changes_between_members_as_percent_of_their_mean_size": 1.9}, "PBEsol against r²SCAN": {"on_each_member's_sign": {"agree": 2, "disagree": 0}, "on_each_pair's_order": {"agree": 1, "disagree": 0}, "mean_difference": -0.075, "mean_absolute_difference_as_percent_of_the_mean_size": 0.0, "mean_absolute_difference_in_changes_between_members_as_percent_of_their_mean_size": 1.4}}}, {"quantity": "shift from the substrate's own line, of a surface atom that the species has changed, in eV", "methods_and_checks": ["Plane-wave PAW DFT in VASP 6.6.1, as the difference of total energies with and without a core hole, corrected on a surface for the hole's periodic images. Each functional takes the same structure, which r²SCAN+rVV10 in our DFT code relaxed, mostly from a learned potential's proposal. Each element's binding energies are tied to one measured line, so the functionals' agreement on their size shows little, and it's their changes between members that test them. The runs have a frozen core, and on our test molecules r²SCAN's 2p shifts of Al, Si, P and S were on average 6 to 7% larger than all-electron PySCF's, by up to 0.6 eV, and some metals' were off by as large a share or more. A small shift whose initial- and final-state parts nearly cancel can be off by a larger one. A member with unlike atoms of an element gives the sort that its note names. Unless the quantity names an element, that atom can be of another element from one member to the next, as the one that binds comes first. Outside metals each face has its own zero, its vacuum level, so a change of binding energy between faces includes that of their potentials, and spectra wouldn't show it as it stands. Members can differ in their site and coverage, and their own records have the known errors."], "members": [{"member": "amorphous InGaZnO₄ with 6.9 OH per nm²", "note": "1s of surface O bonded to Ga, and to Ga of the species; its sort is unchecked against measurements", "r²SCAN": 0.41, "HSE06": 0.44, "PBEsol": 0.41}, {"member": "hydroxylated wurtzite ZnO(0001), with 5.6 bridging OH per nm²", "note": "1s of surface O bonded to Zn, and to Ga of the species; its own record has a doubt; its sort is unchecked against measurements. Its polar slab has a field that, by a PBEsol test of one ending, lowers the top's lines against the substrate's own by roughly 0.2 eV, which can be most of a shift.", "r²SCAN": -1.14, "HSE06": -1.11, "PBEsol": -1.16}], "agreement": {"margin": 0.1, "all methods": {"on_each_member's_sign": {"agree": 2, "disagree": 0}, "on_each_pair's_order": {"agree": 1, "disagree": 0}}, "HSE06 against r²SCAN": {"on_each_member's_sign": {"agree": 2, "disagree": 0}, "on_each_pair's_order": {"agree": 1, "disagree": 0}, "mean_difference": 0.03, "mean_absolute_difference_as_percent_of_the_mean_size": 3.9, "mean_absolute_difference_in_changes_between_members_as_percent_of_their_mean_size": 0.0}, "PBEsol against r²SCAN": {"on_each_member's_sign": {"agree": 2, "disagree": 0}, "on_each_pair's_order": {"agree": 1, "disagree": 0}, "mean_difference": -0.01, "mean_absolute_difference_as_percent_of_the_mean_size": 1.3, "mean_absolute_difference_in_changes_between_members_as_percent_of_their_mean_size": 1.3}}}]}